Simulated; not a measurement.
{"formula": "Zr3TcZn2", "space_group": "P4/mmm", "property": "electric field gradients and quadrupole couplings", "method": {"name": "r²SCAN", "program": "dft", "known_error": "In our tests on 74 crystals, 83 quadrupole couplings of various elements lay typically 10% from the measured ones, and within 25% four times in five, though small ones can be far off."}, "notes": ["The gradients are for atoms at rest. Vzz is the tensor's principal value of largest size. A coupling is the size of eQVzz/h, for the isotope's tabulated quadrupole moment Q (Stone, IAEA, INDC(NDS)-0833, 2021). A site's number counts its element's sites in the structure's order."], "caution": "Some of these results are doubtful; see the notes after them.", "structure": {"cell": {"a": 3.337, "c": 9.806}, "sites": [["Zr", "1a", 0, 0, 0], ["Zr", "2g", 0, 0, 0.3411], ["Tc", "1d", 0.5, 0.5, 0.5], ["Zn", "2h", 0.5, 0.5, 0.169]], "relaxed_in": "r²SCAN", "starting_structure": "a calculated one from the Open Quantum Materials Database"}, "values": {"sites": {"Zr1": {"Vzz_1e21_V_per_m2": 0.72, "asymmetry": 0.0, "isotope": "91Zr", "quadrupole_coupling_size_MHz": 3.06, "highest_NQR_line_MHz": 0.917}, "Zr2": {"Vzz_1e21_V_per_m2": 0.73, "asymmetry": 0.0, "isotope": "91Zr", "quadrupole_coupling_size_MHz": 3.1, "highest_NQR_line_MHz": 0.93}, "Tc": {"Vzz_1e21_V_per_m2": 3.3, "asymmetry": 0.0, "isotope": "99Tc", "quadrupole_coupling_size_MHz": 10.3, "highest_NQR_line_MHz": 1.72}, "Zn": {"Vzz_1e21_V_per_m2": 0.62, "asymmetry": 0.0, "Vzz_axis": "along c", "isotope": "67Zn", "quadrupole_coupling_size_MHz": 1.82, "highest_NQR_line_MHz": 0.545}}}, "ground_state": {"method": "r²SCAN", "program": "dft", "energy_above_hull_meV_per_atom": 0, "magnetic_order": "none"}, "notes_on_the_results": {"notes": ["At Zr1, Zr2 and Tc, a coarser mesh of k-points may change the gradient by up to a quarter, or by 0.04 × 10²¹ V/m² where it is small."]}, "run_times": {"this_property": ["r²SCAN single point with electric field gradients (6 atoms, 3,468 k-points): 7 s on 16 vCPUs (AMD EPYC).", "r²SCAN single point with electric field gradients (6 atoms, 1,800 k-points): 10 s on 4 vCPUs (AMD EPYC).", "Together these used 2.5 vCPU-minutes."]}}